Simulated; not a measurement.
{"series": "Ions by the loss of H from unsaturated hydrocarbons, in the gas", "what_changes": "the carbon skeleton", "about": "These values are gathered from the members' own records, and the series may have further members that aren't given here. A pair of members is compared in the methods that have both. The methods disagree on it if two put it in opposite orders, each by more than any stated margin, and it's otherwise too close to tell if one is within that margin. Signs are counted likewise. A percentage is null where the mean size is within the margin. Agreement between methods doesn't show that they're right.", "quantities": [{"quantity": "the threshold at 0 K of dissociative attachment, with the electron on what is lost, in eV", "methods_and_checks": ["A threshold is the least energy that an electron has to bring for the parts at rest, with no barrier or resonance calculated, and a negative one means that the step gives out energy. Single points in PySCF, in a triple-zeta basis with diffuse functions (quadruple zeta for CCSD(T)), on ωB97X-D3(BJ) structures, with a shared spin–orbit shift and, unless the value is vertical, zero-point energy. A member may never have been made. Each ion has the lowest form that any start reached. Other isomers weren't searched for, and may lie lower. Thresholds of attachment aren't checked against measurements."], "members": [{"member": "e⁻ + C2H2 → C2H + H⁻", "ωB97M-V": 5.06, "PBE0-D3(BJ)": 5.05, "r²SCAN-D4": 4.88, "B2GP-PLYP-D3(BJ)": 5.24, "CCSD(T)": 4.97}, {"member": "e⁻ + C2H4 → C2H3 + H⁻", "ωB97M-V": 3.94, "PBE0-D3(BJ)": 3.97, "r²SCAN-D4": 3.79, "B2GP-PLYP-D3(BJ)": 4.13, "CCSD(T)": 3.98}, {"member": "e⁻ + CH3C≡CH → CH2C≡CH + H⁻", "ωB97M-V": 3.09, "PBE0-D3(BJ)": 3.08, "r²SCAN-D4": 2.87, "B2GP-PLYP-D3(BJ)": 3.31, "CCSD(T)": 3.17}, {"member": "e⁻ + CH3C≡CH → CH3CC + H⁻", "ωB97M-V": 5.06, "PBE0-D3(BJ)": 5.05, "r²SCAN-D4": 4.88, "B2GP-PLYP-D3(BJ)": 5.23, "CCSD(T)": 4.97}, {"member": "e⁻ + CH2=C=CH2 → CH2C≡CH + H⁻", "ωB97M-V": 3.12, "PBE0-D3(BJ)": 3.18, "r²SCAN-D4": 3.0, "B2GP-PLYP-D3(BJ)": 3.26, "CCSD(T)": 3.12}, {"member": "e⁻ + C3H6 → CH3CCH2 + H⁻", "ωB97M-V": 3.8, "PBE0-D3(BJ)": 3.8, "r²SCAN-D4": 3.62, "B2GP-PLYP-D3(BJ)": 3.99, "CCSD(T)": 3.85}, {"member": "e⁻ + C3H6 → CH3CHCH + H⁻", "ωB97M-V": 3.98, "PBE0-D3(BJ)": 4.0, "r²SCAN-D4": 3.83, "B2GP-PLYP-D3(BJ)": 4.17, "CCSD(T)": 4.01}, {"member": "e⁻ + C3H6 → allyl + H⁻", "ωB97M-V": 2.94, "PBE0-D3(BJ)": 2.94, "r²SCAN-D4": 2.74, "B2GP-PLYP-D3(BJ)": 3.14, "CCSD(T)": 3.0}, {"member": "e⁻ + MeC≡CMe → CH3CCCH2 + H⁻", "ωB97M-V": 3.05, "PBE0-D3(BJ)": 3.04, "r²SCAN-D4": 2.83, "B2GP-PLYP-D3(BJ)": 3.27, "CCSD(T)": 3.14}, {"member": "e⁻ + 1,3-C4H6 → CH2CHCCH2 + H⁻", "ωB97M-V": 3.44, "PBE0-D3(BJ)": 3.45, "r²SCAN-D4": 3.26, "B2GP-PLYP-D3(BJ)": 3.71, "CCSD(T)": 3.59}, {"member": "e⁻ + 1,3-C4H6 → CH2CHCHCH + H⁻", "ωB97M-V": 4.0, "PBE0-D3(BJ)": 4.03, "r²SCAN-D4": 3.86, "B2GP-PLYP-D3(BJ)": 4.23, "CCSD(T)": 4.04}, {"member": "e⁻ + 1-C4H8 → CH2CHCH2CH2 + H⁻", "ωB97M-V": 3.53, "PBE0-D3(BJ)": 3.56, "r²SCAN-D4": 3.4, "B2GP-PLYP-D3(BJ)": 3.69, "CCSD(T)": 3.57}, {"member": "e⁻ + 1-C4H8 → CH3CH2CHCH + H⁻", "ωB97M-V": 3.96, "PBE0-D3(BJ)": 3.99, "r²SCAN-D4": 3.81, "B2GP-PLYP-D3(BJ)": 4.15, "CCSD(T)": 3.99}, {"member": "e⁻ + 1-C4H8 → CH3CHCHCH2 + H⁻", "ωB97M-V": 2.77, "PBE0-D3(BJ)": 2.76, "r²SCAN-D4": 2.56, "B2GP-PLYP-D3(BJ)": 2.97, "CCSD(T)": 2.85}, {"member": "e⁻ + Me2C=CH2 → CH3C(CH)CH3 + H⁻", "ωB97M-V": 4.03, "PBE0-D3(BJ)": 4.05, "r²SCAN-D4": 3.88, "B2GP-PLYP-D3(BJ)": 4.21, "CCSD(T)": 4.05}, {"member": "e⁻ + Me2C=CH2 → CH3C(CH2)2 + H⁻", "ωB97M-V": 3.0, "PBE0-D3(BJ)": 3.01, "r²SCAN-D4": 2.82, "B2GP-PLYP-D3(BJ)": 3.21, "CCSD(T)": 3.06}, {"member": "e⁻ + CpH → C5H5 (SMILES [C]1=CCC=C1) + H⁻", "ωB97M-V": 4.2, "PBE0-D3(BJ)": 4.21, "r²SCAN-D4": 4.03, "B2GP-PLYP-D3(BJ)": 4.41, "CCSD(T)": 4.21}, {"member": "e⁻ + CpH → Cp + H⁻", "ωB97M-V": 2.67, "PBE0-D3(BJ)": 2.73, "r²SCAN-D4": 2.58, "B2GP-PLYP-D3(BJ)": 2.9, "CCSD(T)": 2.76}, {"member": "e⁻ + isoprene → CH2CHC(CH2)2 + H⁻", "note": "In the reference determinant of B2GP-PLYP-D3(BJ), CH2CHC(CH2)2 is a mixture of spins (⟨S²⟩ is 0.91, against 0.75 for a pure doublet), which makes B2GP-PLYP-D3(BJ) less sure.", "ωB97M-V": 3.05, "PBE0-D3(BJ)": 3.08, "r²SCAN-D4": 2.9, "B2GP-PLYP-D3(BJ)": 3.3, "CCSD(T)": 3.14}, {"member": "e⁻ + isoprene → CH3C(CH2)CCH2 + H⁻", "ωB97M-V": 3.47, "PBE0-D3(BJ)": 3.49, "r²SCAN-D4": 3.31, "B2GP-PLYP-D3(BJ)": 3.74, "CCSD(T)": 3.63}, {"member": "e⁻ + isoprene → CH3C(CH2)CHCH + H⁻", "ωB97M-V": 3.95, "PBE0-D3(BJ)": 3.98, "r²SCAN-D4": 3.82, "B2GP-PLYP-D3(BJ)": 4.17, "CCSD(T)": 4.01}, {"member": "e⁻ + C6H6 → Ph + H⁻", "ωB97M-V": 4.07, "PBE0-D3(BJ)": 4.07, "r²SCAN-D4": 3.88, "B2GP-PLYP-D3(BJ)": 4.27, "CCSD(T)": 4.08}, {"member": "e⁻ + chd → C6H7 (SMILES [CH]1C=CC=CC1) + H⁻", "note": "In the reference determinant of B2GP-PLYP-D3(BJ), C6H7 (SMILES [CH]1C=CC=CC1) is a mixture of spins (⟨S²⟩ is 0.93, against 0.75 for a pure doublet), which makes B2GP-PLYP-D3(BJ) less sure.", "ωB97M-V": 2.39, "PBE0-D3(BJ)": 2.38, "r²SCAN-D4": 2.18, "B2GP-PLYP-D3(BJ)": 2.66, "CCSD(T)": 2.51}, {"member": "e⁻ + cyclohexene → C6H9 (SMILES [CH]1C=CCCC1) + H⁻", "ωB97M-V": 2.77, "PBE0-D3(BJ)": 2.76, "r²SCAN-D4": 2.56, "B2GP-PLYP-D3(BJ)": 2.98, "CCSD(T)": 2.85}, {"member": "e⁻ + EtC≡CEt → CH3CH2CCCH2CH2 + H⁻", "ωB97M-V": 3.55, "PBE0-D3(BJ)": 3.59, "r²SCAN-D4": 3.42, "B2GP-PLYP-D3(BJ)": 3.73, "CCSD(T)": 3.6}, {"member": "e⁻ + EtC≡CEt → CH3CHCCCH2CH3 + H⁻", "ωB97M-V": 2.93, "PBE0-D3(BJ)": 2.9, "r²SCAN-D4": 2.69, "B2GP-PLYP-D3(BJ)": 3.15, "CCSD(T)": 3.02}, {"member": "e⁻ + 1-C6H12 → CH3CH2CH2CHCHCH2 + H⁻", "ωB97M-V": 2.8, "PBE0-D3(BJ)": 2.78, "r²SCAN-D4": 2.58, "B2GP-PLYP-D3(BJ)": 3.01, "CCSD(T)": 2.89}, {"member": "e⁻ + 1-C6H12 → CH3CH2CHCH2CHCH2 + H⁻", "ωB97M-V": 3.44, "PBE0-D3(BJ)": 3.45, "r²SCAN-D4": 3.29, "B2GP-PLYP-D3(BJ)": 3.62, "CCSD(T)": 3.5}, {"member": "e⁻ + norbornadiene → C7H7 (SMILES C1=CC2C=C[C]1C2) + H⁻", "ωB97M-V": 3.9, "PBE0-D3(BJ)": 3.91, "r²SCAN-D4": 3.73, "B2GP-PLYP-D3(BJ)": 4.07, "CCSD(T)": 3.92}, {"member": "e⁻ + cod → C8H11 (SMILES [CH]1/C=C\\CC/C=C\\C1) + H⁻", "ωB97M-V": 2.85, "PBE0-D3(BJ)": 2.82, "r²SCAN-D4": 2.62, "B2GP-PLYP-D3(BJ)": 3.06, "CCSD(T)": 2.92}, {"member": "e⁻ + α-terpinene → C10H15 (SMILES C[C](C)C1=CC=C(C)CC1) + H⁻", "note": "In the reference determinant of B2GP-PLYP-D3(BJ), C10H15 (SMILES C[C](C)C1=CC=C(C)CC1) is a mixture of spins (⟨S²⟩ is 0.94, against 0.75 for a pure doublet), which makes B2GP-PLYP-D3(BJ) less sure.", "ωB97M-V": 2.53, "PBE0-D3(BJ)": 2.45, "r²SCAN-D4": 2.26, "B2GP-PLYP-D3(BJ)": 2.79, "CCSD(T)": 2.63}], "agreement": {"margin": 0.05, "all methods": {"on_each_member's_sign": {"agree": 31, "disagree": 0}, "on_each_pair's_order": {"agree": 419, "disagree": 1, "too_close_to_tell": 45}}, "PBE0-D3(BJ) against ωB97M-V": {"on_each_member's_sign": {"agree": 31, "disagree": 0}, "on_each_pair's_order": {"agree": 431, "disagree": 0, "too_close_to_tell": 34}, "mean_difference": 0.0071, "mean_absolute_difference_as_percent_of_the_mean_size": 0.6, "mean_absolute_difference_in_changes_between_members_as_percent_of_their_mean_size": 4.0}, "r²SCAN-D4 against ωB97M-V": {"on_each_member's_sign": {"agree": 31, "disagree": 0}, "on_each_pair's_order": {"agree": 428, "disagree": 0, "too_close_to_tell": 37}, "mean_difference": -0.176, "mean_absolute_difference_as_percent_of_the_mean_size": 5.1, "mean_absolute_difference_in_changes_between_members_as_percent_of_their_mean_size": 6.0}, "B2GP-PLYP-D3(BJ) against ωB97M-V": {"on_each_member's_sign": {"agree": 31, "disagree": 0}, "on_each_pair's_order": {"agree": 426, "disagree": 0, "too_close_to_tell": 39}, "mean_difference": 0.207, "mean_absolute_difference_as_percent_of_the_mean_size": 6.0, "mean_absolute_difference_in_changes_between_members_as_percent_of_their_mean_size": 4.8}, "CCSD(T) against ωB97M-V": {"on_each_member's_sign": {"agree": 31, "disagree": 0}, "on_each_pair's_order": {"agree": 426, "disagree": 1, "too_close_to_tell": 38}, "mean_difference": 0.0545, "mean_absolute_difference_as_percent_of_the_mean_size": 1.9, "mean_absolute_difference_in_changes_between_members_as_percent_of_their_mean_size": 7.6}}}, {"quantity": "the threshold at 0 K of dissociative ionisation, in eV"}, {"quantity": "the threshold at 0 K of dissociative attachment, with the electron on what remains, in eV", "methods_and_checks": ["A threshold is the least energy that an electron has to bring for the parts at rest, with no barrier or resonance calculated, and a negative one means that the step gives out energy. Single points in PySCF, in a triple-zeta basis with diffuse functions (quadruple zeta for CCSD(T)), on ωB97X-D3(BJ) structures, with a shared spin–orbit shift and, unless the value is vertical, zero-point energy. A member may never have been made. Each ion has the lowest form that any start reached. Other isomers weren't searched for, and may lie lower. Thresholds of attachment aren't checked against measurements."], "members": [{"member": "e⁻ + C2H2 → C2H⁻ + H", "ωB97M-V": 2.67, "PBE0-D3(BJ)": 2.7, "r²SCAN-D4": 2.68, "B2GP-PLYP-D3(BJ)": 2.71, "CCSD(T)": 2.7}, {"member": "e⁻ + C2H4 → C2H3⁻ + H", "ωB97M-V": 4.0, "PBE0-D3(BJ)": 4.03, "r²SCAN-D4": 4.01, "B2GP-PLYP-D3(BJ)": 4.04, "CCSD(T)": 4.03}, {"member": "e⁻ + CH3C≡CH → CH2C≡CH⁻ + H", "ωB97M-V": 2.93, "PBE0-D3(BJ)": 2.83, "r²SCAN-D4": 2.75, "B2GP-PLYP-D3(BJ)": 2.95, "CCSD(T)": 2.98}, {"member": "e⁻ + CH3C≡CH → CH3CC⁻ + H", "ωB97M-V": 2.93, "PBE0-D3(BJ)": 2.97, "r²SCAN-D4": 2.94, "B2GP-PLYP-D3(BJ)": 2.96, "CCSD(T)": 2.94}, {"member": "e⁻ + CH2=C=CH2 → CH2C≡CH⁻ + H", "ωB97M-V": 2.95, "PBE0-D3(BJ)": 2.92, "r²SCAN-D4": 2.87, "B2GP-PLYP-D3(BJ)": 2.9, "CCSD(T)": 2.94}, {"member": "e⁻ + C3H6 → CH3CCH2⁻ + H", "ωB97M-V": 3.92, "PBE0-D3(BJ)": 3.93, "r²SCAN-D4": 3.88, "B2GP-PLYP-D3(BJ)": 3.93, "CCSD(T)": 3.91}, {"member": "e⁻ + C3H6 → CH3CHCH⁻ + H", "ωB97M-V": 3.97, "PBE0-D3(BJ)": 3.99, "r²SCAN-D4": 3.96, "B2GP-PLYP-D3(BJ)": 3.99, "CCSD(T)": 3.97}, {"member": "e⁻ + C3H6 → allyl⁻ + H", "ωB97M-V": 3.21, "PBE0-D3(BJ)": 3.13, "r²SCAN-D4": 3.09, "B2GP-PLYP-D3(BJ)": 3.18, "CCSD(T)": 3.24}, {"member": "e⁻ + MeC≡CMe → CH3CCCH2⁻ + H", "ωB97M-V": 3.16, "PBE0-D3(BJ)": 3.08, "r²SCAN-D4": 3.0, "B2GP-PLYP-D3(BJ)": 3.17, "CCSD(T)": 3.19}, {"member": "e⁻ + 1,3-C4H6 → CH2CHCCH2⁻ + H", "ωB97M-V": 3.5, "PBE0-D3(BJ)": 3.48, "r²SCAN-D4": 3.43, "B2GP-PLYP-D3(BJ)": 3.52, "CCSD(T)": 3.56}, {"member": "e⁻ + 1,3-C4H6 → CH2CHCHCH⁻ + H", "ωB97M-V": 3.62, "PBE0-D3(BJ)": 3.65, "r²SCAN-D4": 3.61, "B2GP-PLYP-D3(BJ)": 3.66, "CCSD(T)": 3.66}, {"member": "e⁻ + 1-C4H8 → CH2CHCH2CH2⁻ + H", "ωB97M-V": 4.17, "PBE0-D3(BJ)": 4.15, "r²SCAN-D4": 4.1, "B2GP-PLYP-D3(BJ)": 4.16, "CCSD(T)": 4.16}, {"member": "e⁻ + 1-C4H8 → CH3CH2CHCH⁻ + H", "ωB97M-V": 3.95, "PBE0-D3(BJ)": 3.98, "r²SCAN-D4": 3.95, "B2GP-PLYP-D3(BJ)": 3.98, "CCSD(T)": 3.95}, {"member": "e⁻ + 1-C4H8 → CH3CHCHCH2⁻ + H", "ωB97M-V": 3.1, "PBE0-D3(BJ)": 3.0, "r²SCAN-D4": 2.96, "B2GP-PLYP-D3(BJ)": 3.05, "CCSD(T)": 3.12}, {"member": "e⁻ + Me2C=CH2 → CH3C(CH)CH3⁻ + H", "ωB97M-V": 4.03, "PBE0-D3(BJ)": 4.06, "r²SCAN-D4": 4.03, "B2GP-PLYP-D3(BJ)": 4.06, "CCSD(T)": 4.02}, {"member": "e⁻ + Me2C=CH2 → CH3C(CH2)2⁻ + H", "ωB97M-V": 3.26, "PBE0-D3(BJ)": 3.19, "r²SCAN-D4": 3.15, "B2GP-PLYP-D3(BJ)": 3.23, "CCSD(T)": 3.28}, {"member": "e⁻ + CpH → C5H5⁻ (from the SMILES [C]1=CCC=C1) + H", "ωB97M-V": 3.81, "PBE0-D3(BJ)": 3.85, "r²SCAN-D4": 3.8, "B2GP-PLYP-D3(BJ)": 3.82, "CCSD(T)": 3.78}, {"member": "e⁻ + CpH → Cp⁻ + H", "ωB97M-V": 1.65, "PBE0-D3(BJ)": 1.58, "r²SCAN-D4": 1.57, "B2GP-PLYP-D3(BJ)": 1.57, "CCSD(T)": 1.67}, {"member": "e⁻ + isoprene → CH2CHC(CH2)2⁻ + H", "ωB97M-V": 3.16, "PBE0-D3(BJ)": 3.08, "r²SCAN-D4": 3.04, "B2GP-PLYP-D3(BJ)": 3.12, "CCSD(T)": 3.19}, {"member": "e⁻ + isoprene → CH3C(CH2)CCH2⁻ + H", "ωB97M-V": 3.46, "PBE0-D3(BJ)": 3.47, "r²SCAN-D4": 3.42, "B2GP-PLYP-D3(BJ)": 3.48, "CCSD(T)": 3.53}, {"member": "e⁻ + isoprene → CH3C(CH2)CHCH⁻ + H", "ωB97M-V": 3.59, "PBE0-D3(BJ)": 3.63, "r²SCAN-D4": 3.6, "B2GP-PLYP-D3(BJ)": 3.64, "CCSD(T)": 3.65}, {"member": "e⁻ + C6H6 → Ph⁻ + H", "ωB97M-V": 3.71, "PBE0-D3(BJ)": 3.74, "r²SCAN-D4": 3.71, "B2GP-PLYP-D3(BJ)": 3.71, "CCSD(T)": 3.68}, {"member": "e⁻ + chd → C6H7⁻ (from the SMILES [CH]1C=CC=CC1) + H", "ωB97M-V": 2.68, "PBE0-D3(BJ)": 2.57, "r²SCAN-D4": 2.52, "B2GP-PLYP-D3(BJ)": 2.6, "CCSD(T)": 2.69}, {"member": "e⁻ + cyclohexene → C6H9⁻ (from the SMILES [CH]1C=CCCC1) + H", "ωB97M-V": 3.33, "PBE0-D3(BJ)": 3.25, "r²SCAN-D4": 3.19, "B2GP-PLYP-D3(BJ)": 3.28, "CCSD(T)": 3.34}, {"member": "e⁻ + EtC≡CEt → CH3CH2CCCH2CH2⁻ + H", "ωB97M-V": 4.15, "PBE0-D3(BJ)": 4.13, "r²SCAN-D4": 4.06, "B2GP-PLYP-D3(BJ)": 4.16, "CCSD(T)": 4.14}, {"member": "e⁻ + EtC≡CEt → CH3CHCCCH2CH3⁻ + H", "ωB97M-V": 3.09, "PBE0-D3(BJ)": 2.99, "r²SCAN-D4": 2.89, "B2GP-PLYP-D3(BJ)": 3.1, "CCSD(T)": 3.11}, {"member": "e⁻ + 1-C6H12 → CH3CH2CH2CHCHCH2⁻ + H", "ωB97M-V": 3.04, "PBE0-D3(BJ)": 2.94, "r²SCAN-D4": 2.88, "B2GP-PLYP-D3(BJ)": 2.99, "CCSD(T)": 3.07}, {"member": "e⁻ + 1-C6H12 → CH3CH2CHCH2CHCH2⁻ + H", "ωB97M-V": 4.05, "PBE0-D3(BJ)": 3.99, "r²SCAN-D4": 3.92, "B2GP-PLYP-D3(BJ)": 4.02, "CCSD(T)": 4.03}, {"member": "e⁻ + norbornadiene → C7H7⁻ (from the SMILES C1=CC2C=C[C]1C2) + H", "ωB97M-V": 4.02, "PBE0-D3(BJ)": 4.0, "r²SCAN-D4": 3.92, "B2GP-PLYP-D3(BJ)": 3.99, "CCSD(T)": 3.97}, {"member": "e⁻ + cod → C8H11⁻ (from the SMILES [CH]1/C=C\\CC/C=C\\C1) + H", "ωB97M-V": 3.04, "PBE0-D3(BJ)": 2.94, "r²SCAN-D4": 2.86, "B2GP-PLYP-D3(BJ)": 2.97, "CCSD(T)": 3.03}, {"member": "e⁻ + α-terpinene → C10H15⁻ (from the SMILES C[C](C)C1=CC=C(C)CC1) + H", "ωB97M-V": 2.77, "PBE0-D3(BJ)": 2.56, "r²SCAN-D4": 2.49, "B2GP-PLYP-D3(BJ)": 2.66, "CCSD(T)": 2.77}], "agreement": {"margin": 0.05, "all methods": {"on_each_member's_sign": {"agree": 31, "disagree": 0}, "on_each_pair's_order": {"agree": 413, "disagree": 3, "too_close_to_tell": 49}}, "PBE0-D3(BJ) against ωB97M-V": {"on_each_member's_sign": {"agree": 31, "disagree": 0}, "on_each_pair's_order": {"agree": 427, "disagree": 1, "too_close_to_tell": 37}, "mean_difference": -0.0358, "mean_absolute_difference_as_percent_of_the_mean_size": 1.7, "mean_absolute_difference_in_changes_between_members_as_percent_of_their_mean_size": 11.1}, "r²SCAN-D4 against ωB97M-V": {"on_each_member's_sign": {"agree": 31, "disagree": 0}, "on_each_pair's_order": {"agree": 420, "disagree": 3, "too_close_to_tell": 42}, "mean_difference": -0.0852, "mean_absolute_difference_as_percent_of_the_mean_size": 2.6, "mean_absolute_difference_in_changes_between_members_as_percent_of_their_mean_size": 13.8}, "B2GP-PLYP-D3(BJ) against ωB97M-V": {"on_each_member's_sign": {"agree": 31, "disagree": 0}, "on_each_pair's_order": {"agree": 427, "disagree": 0, "too_close_to_tell": 38}, "mean_difference": -0.0103, "mean_absolute_difference_as_percent_of_the_mean_size": 1.0, "mean_absolute_difference_in_changes_between_members_as_percent_of_their_mean_size": 7.6}, "CCSD(T) against ωB97M-V": {"on_each_member's_sign": {"agree": 31, "disagree": 0}, "on_each_pair's_order": {"agree": 432, "disagree": 0, "too_close_to_tell": 33}, "mean_difference": 0.0123, "mean_absolute_difference_as_percent_of_the_mean_size": 0.7, "mean_absolute_difference_in_changes_between_members_as_percent_of_their_mean_size": 5.1}}}]}